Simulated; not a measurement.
{"formula": "Y3BiP2", "space_group": "P-3m1", "property": "electric field gradients and quadrupole couplings", "method": {"name": "r²SCAN+rVV10", "program": "dft", "known_error": "In our tests on 74 crystals, 83 quadrupole couplings of various elements lay typically 10% from the measured ones, and within 25% four times in five, though small ones can be far off."}, "notes": ["The gradients are for atoms at rest. Vzz is the tensor's principal value of largest size. A coupling is the size of eQVzz/h, for the isotope's tabulated quadrupole moment Q (Stone, IAEA, INDC(NDS)-0833, 2021, and for Bi arXiv:2503.19488). A site's number counts its element's sites in the structure's order. The gradients are calculated with harder PAW data than usual, which can change the gradients at elements other than Bi by about a tenth.", "Spin–orbit coupling is left out, which can move the gradients at and beside Bi. In our tests it moved some heavy elements' by next to nothing, and Bi's in Bi₂Se₃ by over half."], "caution": "Some of these results are doubtful; see the notes after them.", "values": {"sites": {"Y1": {"Vzz_1e21_V_per_m2": -0.01}, "Y2": {"Vzz_1e21_V_per_m2": 0.04}, "Bi": {"Vzz_1e21_V_per_m2": -14.3, "asymmetry": 0.0, "Vzz_axis": "along c", "isotope": "209Bi", "quadrupole_coupling_size_MHz": 146, "highest_NQR_line_MHz": 24.3}, "P": {"Vzz_1e21_V_per_m2": -0.39, "asymmetry": 0.0}}}, "structure": {"cell": {"a": 4.098, "c": 10.394}, "sites": [["Y", "1a", 0, 0, 0], ["Y", "2d", "1/3", "2/3", 0.3044], ["Bi", "1b", 0, 0, 0.5], ["P", "2d", "1/3", "2/3", 0.844]], "relaxed_in": "r²SCAN+rVV10", "starting_structure": "a calculated one from the Open Quantum Materials Database"}, "ground_state": {"method": "r²SCAN+rVV10", "program": "dft", "energy_above_hull_meV_per_atom": 36, "magnetic_order": "none"}, "notes_on_the_results": {"notes": ["By Löwdin's projections, Bi's p orbital along the axis of Vzz holds 1.33 electrons, and the two across it 1.26 each on average. These counts move charge from anions to cations, so they compare only between sites with like neighbours, and to about 0.03 electron. In our tests an imbalance of under 0.2 electron followed the gradient poorly.", "At Y1, Y2 and P, a coarser mesh of k-points may change the gradient by up to a quarter, or by 0.04 × 10²¹ V/m² where it is small.", "At Y1 the asymmetry comes out as 0.00. Only Vzz is given as a value, and it shows only that the gradient is near zero, since in a metal so small a one may be mostly the k-mesh's noise.", "At Y2 the asymmetry comes out as 0.00. Only Vzz is given as a value, and it shows only that the gradient is near zero, since in a metal so small a one may be mostly the k-mesh's noise."]}, "run_times": {"this_property": ["r²SCAN+rVV10 single point with electric field gradients, 2 runs (6 atoms, 800 eV cutoff): 14 s (1,458 k-points) and 20 s (3,087 k-points) on 16 vCPUs (AMD EPYC).", "r²SCAN+rVV10 single point (6 atoms, 576 k-points): 15 s on 4 vCPUs (AMD EPYC).", "Together these used 10 vCPU-minutes."]}}